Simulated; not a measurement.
{"molecule": "SbO(OH)", "what": "The cross section and rate for the ionisation of hydroxooxoantimony by electrons, with its polarisability, in the gas", "formula": "HO2Sb", "ligands": {"OH": "hydroxo"}, "about": "Each species is calculated as one molecule in vacuum, in its lowest form found. Molecules are chosen to fill series, and some have never been made.", "series": ["The ions of MO(OH), in the gas", "The ions of Sb(O)X, in the gas", "The ions of SbOₙ(OH), in the gas", "The ions of SbO(OH)ₙ, in the gas"], "method": {"structure": "The lowest form found of the neutral, a singlet, from starts that the learned potential OrbMol-v2 proposed. It was relaxed in ωB97X-D3(BJ), in PySCF.", "cross_section": "The binary-encounter-Bethe (BEB) model of Kim and Rudd (Phys. Rev. A 50, 3954), a formula with no fitted constant, on the binding and kinetic energies of Hartree–Fock orbitals from PySCF 2.15.1. Those are in def2-TZVP. The level with the largest share (65%) of the orbital that ωB97X-D3(BJ)'s ion lacks is moved to ωB97M-V's vertical ionisation energy, as is any that lies above that, and the others keep Hartree–Fock's energies, which are often too deep. The rates depend strongly on those levels, so they're rougher than the peak. It's the total over all the ions that a collision gives, but leaves out excitation followed by autoionisation. Orbitals of like energies are listed together. Atoms beyond Ne have that basis uncontracted, and SBKJC core potentials, after Huo and Kim (Chem. Phys. Lett. 319, 576). Ionisation from those cores is left out.", "on_G₀W₀'s_levels": "The same sum, on ωB97X-D3(BJ)'s orbitals in that basis, with their binding energies from PySCF's G₀W₀ (density-fitted, by analytic continuation), and with no level moved. Each estimates a band of the photoelectron spectrum, without spin–orbit coupling, though beyond about 20 eV a real band often breaks up into satellites. Levels that DFT puts deeper than 40 eV only keep DFT's energies, and are marked so. A level's make-up is Löwdin's, in the free atoms' orbitals.", "dipole_and_polarisability": "ωB97M-V without its VV10 term, in PySCF, with all electrons in x2c-TZVPPall and diffuse functions. The polarisability is the electronic part alone, from the dipole in small static fields."}, "checks_against_measurements": ["On 13 measured peak cross sections of main-group molecules (etchants, CO2 and halides of Si, Ga, Ge and Sn), BEB on Hartree–Fock's levels is off by a mean of 1.54 Å² (20.6%), and it misses the limits that were set beforehand (20% in values, 50% in their differences, and 85% of those with the right sign). Its mean signed error is -9.8%, and its largest is 3.71 Å². Its differences between related molecules are 38% off, and 10 of the 11 that are clearly not zero have the right sign. On those 13, BEB on G₀W₀'s levels is off by 22.7%, and misses the limits too. On 7 more (alcohols, oxides of nitrogen and C2H2), which are too few to judge, the two are off by 12.5% and 20.6%, or 16.1% and 19.5% with a rough value for SiMe4.", "The rates, and the cross sections away from the peak, aren't checked.", "On 240 measured photoelectron bands up to 20 eV, of 50 small closed-shell molecules with no metal (matched in order), G₀W₀ is off by a mean of 0.24 eV (1.6%) and at most 1.0 eV, which passes the limit of 3% that was set beforehand. On 58 measured first bands of closed shells, many with heavy atoms, G₀W₀ is off by a mean of 0.15 eV (1.3%) and at most 0.5 eV, which passes the limit of 3% that was set beforehand. Radicals' aren't checked.", "On 16 measured polarisabilities (of hydrides, halides, three metallocenes and OsO4), ωB97M-V is off by a mean of 0.31 Å³ (3.6%), which passes the limit of 6% that was set beforehand, as do its trends. It had no case like this one, so this counts as unchecked."], "vertical_ionisation_energy_eV": {"ωB97M-V": 10.05, "PBE0-D3(BJ)": 9.96, "r²SCAN-D4": 9.98, "B2GP-PLYP-D3(BJ)": 10.28, "CCSD(T)": 10.24}, "Hartree–Fock_orbitals_[binding_eV,kinetic_eV,electrons]": [[11.3, 42.1, 2, "moved to the ionisation energy"], [11.6, 48.6, 2], [12.5, 53.3, 2], [14.5, 50.7, 4], [17.1, 49.6, 2], [20.0, 36.4, 2], [33.2, 72.7, 2], [36.3, 70.4, 2], [559.1, 794.6, 4]], "BEB_cross_section_Å²": {"12 eV": 0.244, "15 eV": 0.978, "20 eV": 2.46, "30 eV": 4.68, "50 eV": 6.57, "70 eV": 7.08, "100 eV": 7.02, "200 eV": 5.75, "500 eV": 3.46, "1000 eV": 2.12}, "its_peak": {"eV": 80, "Å²": 7.13}, "BEB_rate_coefficient_for_Maxwellian_electrons_m³_per_s": {"kT = 2 eV": {"value": 1.5e-16, "with_the_methods'_highest_and_lowest_ionisation_energies": [1.4e-16, 1.6e-16]}, "kT = 3 eV": {"value": 1.3e-15, "with_the_methods'_highest_and_lowest_ionisation_energies": [1.3e-15, 1.4e-15]}, "kT = 5 eV": {"value": 8.9e-15, "with_the_methods'_highest_and_lowest_ionisation_energies": [8.6e-15, 9e-15]}, "kT = 10 eV": {"value": 4.7e-14, "with_the_methods'_highest_and_lowest_ionisation_energies": [4.6e-14, 4.8e-14]}}, "on_G₀W₀'s_levels": {"G₀W₀_levels_[binding_eV,kinetic_eV,electrons,make-up]": [[10.3, 55.0, 2, "82% O 2p"], [10.8, 53.3, 2, "88% O 2p"], [11.3, 49.3, 2, "69% O 2p"], [12.8, 49.2, 2, "82% O 2p"], [13.1, 48.0, 2, "74% O 2p"], [15.5, 50.0, 2, "60% O 2p"], [18.4, 34.7, 2, "47% O 2p, 36% Sb 5s"], [27.8, 72.7, 2, "79% O 2s"], [31.0, 70.1, 2, "73% O 2s"], [522.7, 793.9, 4, "100% O 1s", "DFT's"]], "BEB_cross_section_Å²": {"12 eV": 0.293, "15 eV": 1.26, "20 eV": 2.97, "30 eV": 5.36, "50 eV": 7.4, "70 eV": 7.92, "100 eV": 7.81, "200 eV": 6.36, "500 eV": 3.81, "1000 eV": 2.33}, "its_peak": {"eV": 78, "Å²": 7.95}, "BEB_rate_coefficient_for_Maxwellian_electrons_m³_per_s": {"kT = 2 eV": 1.8e-16, "kT = 3 eV": 1.6e-15, "kT = 5 eV": 1.1e-14, "kT = 10 eV": 5.5e-14}, "agreement": "Its first level, at 10.29 eV, is 2% above ωB97M-V's vertical ionisation energy. Its peak is 12% above that on Hartree–Fock's levels, and its rate at kT = 3 eV is 21% above theirs."}, "in_ωB97M-V": {"dipole_moment_D": 2.81, "mean_polarisability_Å³": 6.63}, "atoms_in_ωB97X-D3(BJ)_Å": "Sb 0.000 0.000 0.000; O 1.219 -0.739 -1.085; O -0.107 1.816 -0.683; H 0.489 1.936 -1.434", "run_times": ["ωB97X-D3(BJ) relaxations of a neutral species, with its vibrations, and its single points in four functionals and with spin–orbit coupling, and its ions at that structure, its Hartree–Fock orbitals and its dipole in small fields, in PySCF (4 atoms): 197 s on 4 vCPUs (AMD EPYC).", "ωB97X-D3(BJ) single points of a neutral and its cation, with the neutral's Hartree–Fock orbitals and G0W0 levels, in PySCF (4 atoms): 18 s on 4 vCPUs (AMD EPYC)."]}